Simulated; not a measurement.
{"formula": "Cd3AsCl3", "space_group": "Pnma", "property": "effective masses", "method": {"name": "r²SCAN+rVV10 without spin–orbit coupling or phonons, as the bare bands' conductivity masses, averaged over each edge's carriers at 300 K", "program": "The DFT code and BoltzTraP2 26.3.1", "known_error": "In our tests against HSE06 with spin–orbit coupling, r²SCAN's mean masses were 8% off for the electrons of 12 semiconductors and 13% off for the holes of nine, which were mostly too light."}, "notes": ["A carrier's mass is the harmonic mean over directions.", "The distance to the next band is the least at one k-point, among the states within 0.1 eV of the edge.", "Coordinates of k are in the reciprocal axes of the conventional cell.", "The remaining notes are on the crystal's structure and ground state.", "The gap in r²SCAN+rVV10 is typically 20 to 30% too narrow, by our tests."], "values": {"electron_mass_mₑ": 0.23, "electron_masses_by_direction_mₑ": {"along b": 0.23, "along a": 0.23, "along c": 0.25}, "electron_density_of_states_mass_mₑ": 0.23, "effective_density_of_conduction_states_at_300_K_per_cm3": 2.8e+18, "conduction_bottom_at": "Γ", "distance_to_the_next_conduction_band_eV": 1.45, "hole_mass_mₑ": 2.7, "hole_masses_by_direction_mₑ": {"along b": 1.8, "along a": 3.5, "along c": 3.9}, "hole_density_of_states_mass_mₑ": 3.7, "effective_density_of_valence_states_at_300_K_per_cm3": 1.8e+20, "valence_top_at": "near k = (0, 0.27, 0)", "distance_to_the_next_valence_band_eV": 0.0}, "structure": {"cell": {"a": 13.183, "b": 8.056, "c": 7.042}, "sites": [["Cd", "4a", 0, 0, 0], ["Cd", "4c", 0.0874, 0.25, 0.5066], ["Cd", "4c", 0.26, 0.25, 0.0053], ["As", "4c", 0.0829, 0.25, 0.1496], ["Cl", "4c", 0.4167, 0.25, 0.8009], ["Cl", "8d", 0.1692, 0.0186, 0.7035]], "relaxed_in": "r²SCAN+rVV10", "starting_structure": "a measured one from the Crystallography Open Database"}, "ground_state": {"method": "r²SCAN+rVV10", "program": "dft", "energy_above_hull_meV_per_atom": 11, "magnetic_order": "none"}, "run_times": {"this_property": ["r²SCAN+rVV10 single point with band energies, 6 runs (28 atoms, 18 k-points): from 17 s (bands at 24 k-points) to 3.3 min (bands at 320 k-points) on 16 vCPUs, summing to 9.3 min.", "BoltzTraP2, band interpolation and Boltzmann transport (28 atoms, 9 bands, 622 irreducible k-points): 13 s on 4 vCPUs (AMD EPYC).", "Together these used 2.5 vCPU-hours."]}}